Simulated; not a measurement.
{"formula": "LiTlOs2O8", "space_group": "C2/m", "property": "band gap", "method": {"name": "HSE06, without phonons or spin–orbit coupling", "program": "dft", "known_error": "We have no test on such magnets, and in our tests on 44 magnetic insulators of 3d metals HSE06 missed the measured gap by 0.7 eV on average."}, "notes": ["In our tests on eight semiconductors of Ru or Ir, HSE06's gaps were 0.3 eV wider than measured on average, and r²SCAN's were the nearer in six.", "Spin–orbit coupling, which is left out, may narrow this gap.", "In our tests on 202 insulators with thallium, it took 0.15 eV off the gap in the median, and up to 1.0.", "HSE06 with spin–orbit coupling isn't set up here for magnets.", "An atomic sphere holds only a third to three quarters of a 4d or 5d ion's spin.", "Coordinates of k are in the reciprocal axes of the conventional cell.", "The remaining notes are on the crystal's structure and ground state.", "Without a U, r²SCAN can turn an insulating oxide or halide with moments into a metal.", "r²SCAN can give a metal moments that are too large, or that the real one lacks, and can choose the wrong order."], "caution": "Some of these results are doubtful; see the notes after them.", "structure": {"cell": {"a": 8.377, "b": 5.961, "c": 7.909, "beta": 95.55}, "sites": [["Li", "2a", 0, 0, 0], ["Tl", "2c", 0, 0, 0.5], ["Os", "4i", 0.385, 0, 0.2094], ["O", "4i", 0.2441, 0, 0.0347], ["O", "4i", 0.3252, 0, 0.4144], ["O", "8j", 0.0092, 0.2486, 0.8027]], "relaxed_in": "r²SCAN", "starting_structure": "a calculated one from the Alexandria database"}, "values": {"band_gap_eV": 1.11, "gap_type": "direct", "valence_top_at": "zone-boundary point k = (1, 0, 0)", "conduction_bottom_at": "zone-boundary point k = (1, 0, 0)", "least_direct_gap_eV": 1.11, "band_gap_with_spin_orbit_eV": null, "sizes_of_the_largest_moments_within_atomic_spheres_μB": {"Os": 0.31}}, "ground_state": {"method": "r²SCAN", "program": "dft", "energy_above_hull_meV_per_atom": 47, "band_gap_eV": 0.0, "band_gap_with_spin_orbit_eV": 0.0, "magnetic_order": "ferromagnetic", "kind_of_order_is_decided_in_this_method": false}, "notes_on_the_results": {"notes": ["Both edges belong to the majority spin.", "HSE06 can hold up moments and open a false gap in a compound of a 4d or 5d metal that is really a metal, as many ruthenates and molybdates are.", "The structure was relaxed as a metal's, since r²SCAN leaves it no gap.", "The remaining notes are on the crystal's structure and ground state.", "The magnetic order is undecided, since the lowest states are too close to rank with confidence."]}, "run_times": {"this_property": ["HSE06 single point with band energies, 2 runs (12 atoms, 108 k-points, spin-polarised): 62 s (bands at 5 k-points) and 75 s (bands at 7 k-points) on 16 vCPUs (Intel Xeon)."]}}